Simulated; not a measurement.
{"formula": "LiAg2InCl6", "space_group": "R3", "property": "spin–orbit splittings at the band edges", "method": {"name": "r²SCAN with spin–orbit coupling", "program": "dft", "known_error": "In our tests on 11 semiconductors with no atom heavier than tellurium, r²SCAN's split-off energies were typically 5% under the measured ones (in Carrier and Wei, arXiv:cond-mat/0403409), while its gaps are usually too narrow, and its spin splittings have had only one test against measurement (Sakano et al., arXiv:1205.3005)."}, "notes": ["The bands, and so the gap, were made self-consistent with spin–orbit coupling, with no atom moved.", "Coordinates of k are in the reciprocal axes of the conventional cell.", "The remaining notes are on the crystal's structure and ground state.", "r²SCAN puts Cu's and Ag's filled d levels too high, so such a compound's gap is typically 1 to 2 eV too narrow, and can close."], "values": {"r²SCAN_gap_without_the_coupling_eV": 2.64, "r²SCAN_gap_with_the_coupling_eV": 2.56, "valence_top_at": "near k = (0, 0, 0.25)", "conduction_bottom_at": "Γ", "valence_spin_splitting_meV": 27, "valence_spin_splitting_coefficient_α_eV_Å": 0.16, "conduction_spin_splitting_meV": 0, "conduction_spin_splitting_coefficient_α_eV_Å": "under 0.05"}, "structure": {"cell": {"a": 6.699, "c": 17.528}, "sites": [["Li", "3a", 0, 0, 0], ["Ag", "3a", 0, 0, 0.2151], ["Ag", "3a", 0, 0, 0.726], ["In", "3a", 0, 0, 0.51], ["Cl", "9b", 0.0013, 0.377, 0.7642], ["Cl", "9b", 0.0154, 0.6365, 0.264]], "relaxed_in": "r²SCAN", "starting_structure": "a calculated one from the Alexandria database"}, "ground_state": {"method": "r²SCAN", "program": "dft", "energy_above_hull_meV_per_atom": 13, "magnetic_order": "none"}, "notes_on_the_results": {"notes": ["Without the coupling, neither edge is a threefold level that lies clear of the other bands, so no split-off energy is given.", "Spins at the valence edge: the band's two branches lie 27 meV apart. The edge lies 0.090 Å⁻¹ from Γ, where time reversal makes them meet, and 6.2 meV higher than the band there. Near Γ they part by 2αk, with a linear coefficient α of 0.16 eV Å along [0 0 1] and 0.07 across it. The spins keep mostly to one axis, along [0 0 1]. Their component along it makes up 100% of their squared length, with each direction of k weighted by its splitting squared. But the spin–orbit field that splits the branches keeps less to one axis than the spins do, since they follow it more fully along some axes than along others. The field's share, which is the largest α² over the sum of α² along α's three principal axes, is 73%, and counts as the overall share. Rashba's pattern makes up 0% of the spins' squared length, with the same weights.", "Spins at the conduction edge: the band's two branches lie within 1 meV of each other. Near Γ they have no splitting that is linear in k, or one with a coefficient under 0.05 eV Å. The fit gives about 0.006, which is too small to be resolved here."]}, "run_times": {"this_property": ["r²SCAN+SOC single point with band energies (10 atoms, 50 k-points, with a search for the band edges over many further k-points): 56 s on 16 vCPUs (Intel Xeon)."]}}